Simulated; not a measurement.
{"series": "Core levels after a step on bare Rh(111): AlMe₃ monomer loses one Me after another, the first as it arrives from the gas", "what_changes": "the number of ligands already lost", "about": "These values are gathered from the members' own records, and the series may have further members that aren't given here. A pair of members is compared in the methods that have both. The methods disagree on it if two put it in opposite orders, each by more than any stated margin, and it's otherwise too close to tell if one is within that margin. Signs are counted likewise. A percentage is null where the mean size is within the margin. Agreement between methods doesn't show that they're right.", "quantities": [{"quantity": "Al 2p3/2 binding energy from the Fermi level, in eV", "methods_and_checks": ["Plane-wave PAW DFT in VASP 6.6.1, as the difference of total energies with and without a core hole, corrected on a surface for the hole's periodic images. Each functional takes the same structure, which r²SCAN+rVV10 in our DFT code relaxed, mostly from a learned potential's proposal. Each element's binding energies are tied to one measured line, so the functionals' agreement on their size shows little, and it's their changes between members that test them. The runs have a frozen core, and on our test molecules r²SCAN's 2p shifts of Al, Si, P and S were on average 6 to 7% larger than all-electron PySCF's, by up to 0.6 eV, and some metals' were off by as large a share or more. A small shift whose initial- and final-state parts nearly cancel can be off by a larger one. A member with unlike atoms of an element gives the sort that its note names. Unless the quantity names an element, that atom can be of another element from one member to the next, as the one that binds comes first. Outside metals each face has its own zero, its vacuum level, so a change of binding energy between faces includes that of their potentials, and spectra wouldn't show it as it stands. Members can differ in their site and coverage, and their own records have the known errors."], "members": [{"member": "0", "note": "2p3/2 of Al in C2H6Al, bonded to 2 C, and to 3 Rh of the surface; its sort is unchecked against measurements", "r²SCAN": 72.55, "RPBE": 72.6, "PBEsol": 72.54}, {"member": "1", "note": "2p3/2 of Al in CH3Al, bonded to C, and to 3 Rh of the surface; its sort is unchecked against measurements", "r²SCAN": 72.14, "RPBE": 72.23, "PBEsol": 72.24}], "agreement": {"margin": 0.1, "all methods": {"on_each_member's_sign": {"agree": 2, "disagree": 0}, "on_each_pair's_order": {"agree": 1, "disagree": 0}}, "RPBE against r²SCAN": {"on_each_member's_sign": {"agree": 2, "disagree": 0}, "on_each_pair's_order": {"agree": 1, "disagree": 0}, "mean_difference": 0.07, "mean_absolute_difference_as_percent_of_the_mean_size": 0.1, "mean_absolute_difference_in_changes_between_members_as_percent_of_their_mean_size": 9.8}, "PBEsol against r²SCAN": {"on_each_member's_sign": {"agree": 2, "disagree": 0}, "on_each_pair's_order": {"agree": 1, "disagree": 0}, "mean_difference": 0.045, "mean_absolute_difference_as_percent_of_the_mean_size": 0.1, "mean_absolute_difference_in_changes_between_members_as_percent_of_their_mean_size": 26.8}}}, {"quantity": "C 1s binding energy from the Fermi level, in eV", "methods_and_checks": ["Plane-wave PAW DFT in VASP 6.6.1, as the difference of total energies with and without a core hole, corrected on a surface for the hole's periodic images. Each functional takes the same structure, which r²SCAN+rVV10 in our DFT code relaxed, mostly from a learned potential's proposal. Each element's binding energies are tied to one measured line, so the functionals' agreement on their size shows little, and it's their changes between members that test them. The runs have a frozen core, and on our test molecules r²SCAN's 2p shifts of Al, Si, P and S were on average 6 to 7% larger than all-electron PySCF's, by up to 0.6 eV, and some metals' were off by as large a share or more. A small shift whose initial- and final-state parts nearly cancel can be off by a larger one. A member with unlike atoms of an element gives the sort that its note names. Unless the quantity names an element, that atom can be of another element from one member to the next, as the one that binds comes first. Outside metals each face has its own zero, its vacuum level, so a change of binding energy between faces includes that of their potentials, and spectra wouldn't show it as it stands. Members can differ in their site and coverage, and their own records have the known errors."], "members": [{"member": "0", "note": "1s of C in CH3, bonded to 3 H, and to 2 Rh of the surface; its sort is unchecked against measurements", "r²SCAN": 283.85, "RPBE": 283.91, "PBEsol": 283.94}, {"member": "1", "note": "1s of C in CH3, bonded to 3 H, and to 3 Rh of the surface; its sort is unchecked against measurements", "r²SCAN": 284.04, "RPBE": 284.12, "PBEsol": 284.17}], "agreement": {"margin": 0.1, "all methods": {"on_each_member's_sign": {"agree": 2, "disagree": 0}, "on_each_pair's_order": {"agree": 1, "disagree": 0}}, "RPBE against r²SCAN": {"on_each_member's_sign": {"agree": 2, "disagree": 0}, "on_each_pair's_order": {"agree": 1, "disagree": 0}, "mean_difference": 0.07, "mean_absolute_difference_as_percent_of_the_mean_size": 0.0, "mean_absolute_difference_in_changes_between_members_as_percent_of_their_mean_size": 10.5}, "PBEsol against r²SCAN": {"on_each_member's_sign": {"agree": 2, "disagree": 0}, "on_each_pair's_order": {"agree": 1, "disagree": 0}, "mean_difference": 0.11, "mean_absolute_difference_as_percent_of_the_mean_size": 0.0, "mean_absolute_difference_in_changes_between_members_as_percent_of_their_mean_size": 21.1}}}, {"quantity": "shift from the substrate's own line, of a surface atom that the species has changed, in eV", "methods_and_checks": ["Plane-wave PAW DFT in VASP 6.6.1, as the difference of total energies with and without a core hole, corrected on a surface for the hole's periodic images. Each functional takes the same structure, which r²SCAN+rVV10 in our DFT code relaxed, mostly from a learned potential's proposal. Each element's binding energies are tied to one measured line, so the functionals' agreement on their size shows little, and it's their changes between members that test them. The runs have a frozen core, and on our test molecules r²SCAN's 2p shifts of Al, Si, P and S were on average 6 to 7% larger than all-electron PySCF's, by up to 0.6 eV, and some metals' were off by as large a share or more. A small shift whose initial- and final-state parts nearly cancel can be off by a larger one. A member with unlike atoms of an element gives the sort that its note names. Unless the quantity names an element, that atom can be of another element from one member to the next, as the one that binds comes first. Outside metals each face has its own zero, its vacuum level, so a change of binding energy between faces includes that of their potentials, and spectra wouldn't show it as it stands. Members can differ in their site and coverage, and their own records have the known errors."], "members": [{"member": "0", "note": "3d5/2 of surface Rh bonded to 9 Rh, and to C and Al of the species; its sort is unchecked against measurements", "r²SCAN": -0.04, "RPBE": -0.08, "PBEsol": -0.12}, {"member": "1", "note": "3d5/2 of surface Rh bonded to 9 Rh, and to C of the species; its sort is unchecked against measurements", "r²SCAN": -0.25, "RPBE": -0.26, "PBEsol": -0.26}], "agreement": {"margin": 0.1, "all methods": {"on_each_member's_sign": {"agree": 1, "disagree": 0, "too_close_to_tell": 1}, "on_each_pair's_order": {"agree": 1, "disagree": 0}}, "RPBE against r²SCAN": {"on_each_member's_sign": {"agree": 1, "disagree": 0, "too_close_to_tell": 1}, "on_each_pair's_order": {"agree": 1, "disagree": 0}, "mean_difference": -0.025, "mean_absolute_difference_as_percent_of_the_mean_size": 17.2, "mean_absolute_difference_in_changes_between_members_as_percent_of_their_mean_size": 14.3}, "PBEsol against r²SCAN": {"on_each_member's_sign": {"agree": 1, "disagree": 0, "too_close_to_tell": 1}, "on_each_pair's_order": {"agree": 1, "disagree": 0}, "mean_difference": -0.045, "mean_absolute_difference_as_percent_of_the_mean_size": 31.0, "mean_absolute_difference_in_changes_between_members_as_percent_of_their_mean_size": 33.3}}}]}